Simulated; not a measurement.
{"formula": "CaTiO3", "space_group": "Pnma", "property": "point defect", "of": {"defect": "interstitial Ti"}, "method": {"name": "HSE06 supercell at one k-point, with the atoms held where r²SCAN left them after a search in PBEsol, and corrected for its size", "program": "VASP 6.6.1, with our DFT code for the band gap and the permittivities, and pydefect 0.10.1 for the correction", "known_error": "This sort of defect wasn't checked systematically, but donors' levels deeper than 0.1 eV were 0.3 eV from measured ones on average, and anion vacancies' 0.5 eV."}, "notes": ["Charges from +4 to +2 were calculated, in a supercell of 80 atoms whose images lie 10.7 Å apart. There, at one mean-value k-point, away from Γ, VASP relaxed eight defect structures with PBEsol, and then, with r²SCAN, the best at each charge that the defect held. A relaxation stops, often at its first step in the second functional, once it is predicted to gain under 4 meV more in the first or 8 meV in the second, and that gain is counted. One that runs out of steps may have up to 50 meV left. The size correction (after Kumagai and Oba) uses a static permittivity taken as over 200. In our DFT code's perturbation theory with r²SCAN a polar vibration is imaginary, at 34i cm⁻¹, so the crystal has no static permittivity of its own, and that vibration is taken as real and very soft.", "Where Ti has a partly filled d or f shell, its levels are less sure, since its structures and spins are r²SCAN's, and a hybrid too can misplace such a shell.", "Each charge's spin was chosen in PBEsol, at a k-point that splits degenerate levels, so a higher one may be the true one. Only its likeliest places were calculated, so a lower one may have been missed. Only the nearest neighbours are listed, so longer bonds may be left out.", "In such a compound of Ti, HSE06's gap may be too wide as well as too narrow, and the levels' depths err with it.", "The remaining notes are on the crystal's structure and ground state.", "The gap in r²SCAN is typically 20 to 30% too narrow, by our tests."], "caution": "Some of these results are doubtful; see the notes after them.", "structure": {"cell": {"a": 5.451, "b": 7.624, "c": 5.362}, "sites": [["Ca", "4c", 0.042, 0.25, 0.4913], ["Ti", "4a", 0, 0, 0], ["O", "4c", 0.481, 0.25, 0.5768], ["O", "8d", 0.21, 0.5403, 0.7094]], "relaxed_in": "r²SCAN", "starting_structure": "a measured one from the Crystallography Open Database"}, "values": {"host_band_gap_eV": 3.92, "stable_charges": null, "transition_levels": [{"charges": "+4/+3", "above_valence_band_eV": 3.59, "below_conduction_band_eV": 0.34}, {"charges": "+3/+2", "above_valence_band_eV": null, "below_conduction_band_eV": null}, {"charges": "+2/+1", "above_valence_band_eV": null, "below_conduction_band_eV": null}, {"charges": "+1/0", "above_valence_band_eV": null, "below_conduction_band_eV": null}]}, "ground_state": {"method": "r²SCAN", "program": "our DFT code", "energy_above_hull_meV_per_atom": 0, "magnetic_order": "none"}, "notes_on_the_results": {"notes": ["By its imaginary polar vibration the perfect crystal would distort at 0 K, and these numbers are for the undistorted form.", "VASP then ran HSE06 on three of the defect's structures and on the perfect cell, with the atoms held. Those are the states that were stable in r²SCAN or might become so, and the hybrid hasn't tested any other charge. The valence-band top is the perfect cell's highest level, moved by r²SCAN's step from its k-point to the true top, and the gap of 3.9 eV is HSE06's by our DFT code.", "As the Fermi level rises through the gap, the defect's charge seems to go from +4 to +3, then +2, then +1, then 0. (+4/+3) lies 3.59 eV above the valence-band top and 0.34 eV below the conduction-band bottom. (+3/+2) isn't settled: at a charge of +2, a further electron may well be held like the one before it, but this method can't show by how much. (+2/+1) isn't settled: at a charge of +2, a further electron may well be held like the one before it, but this method can't show by how much. (+1/0) isn't settled: at a charge of +1, a further electron may well be held like the one before it, but this method can't show by how much. It isn't known whether the defect can turn negative.", "Counting from the valence-band top, the study from r²SCAN's energies, in the same gap, has (+4/+3) at 3.52 eV; (+3/+2) not settled; (+2/+1) not settled; (+1/0) not settled. That study's energy at a charge of +3 isn't plain r²SCAN's, whose self-interaction tends to spread a carrier. The trapped electron's energy is taken from its orbital, as calculated in the same structure without that carrier. Not all of that study's levels are settled.", "At a charge of +4, it has 4 O at 1.77 to 1.93 Å, and one Ca atom has moved 0.8 Å away from it. At a charge of +3, with one unpaired electron and 89% of the atoms' spin on two Ti, it has 5 O at 1.81 to 2.19 Å, and one Ca atom has moved 0.8 Å away from it.", "With self-interaction taken out, the study in r²SCAN traps an electron 0.41 eV from the conduction-band bottom, at a charge of +3. Methods can differ by half an eV or more on such a carrier, even on one structure."]}, "run_times": {"this_property": ["Our DFT code, r²SCAN single point (20 atoms, 36 k-points): 8 s on 4 vCPUs (AMD EPYC).", "Our DFT code, HSE06 single point with band energies (20 atoms, 54 k-points, bands at 3 k-points): 67 s on 16 vCPUs (AMD EPYC).", "Our DFT code, r²SCAN single point with band energies (20 atoms, 96 k-points, bands at 4 k-points): 17 s on 4 vCPUs (AMD EPYC).", "Our DFT code, r²SCAN DFPT Γ-point phonons, permittivity and Born charges with their ground state (20 atoms, 72 k-points, further k-points of its own for the field's response): 75 s on 16 vCPUs (AMD EPYC).", "Our DFT code, r²SCAN DFPT Γ-point phonons with their ground state (20 atoms, 280 k-points): 2.1 min on 16 vCPUs (AMD EPYC).", "pydefect, finite-size charge corrections, 19 runs: 2 to 3 s each on 4 vCPUs, summing to 44 s.", "Its runs, timed or not, include those on the perfect crystal, and the semilocal search for the defect's structures."]}}